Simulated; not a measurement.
{"formula": "Ba2CoSi2O7", "space_group": "C2/c", "property": "shifts of the vibrations at Γ with pressure", "method": {"name": "harmonic modes at Γ, from force constants by displacements in r²SCAN+U, in cells with 2% less and more volume, with the shape and atoms relaxed, in the same magnetic order", "program": "The DFT code, with our own scripts for the modes and their slopes", "known_error": "We haven't tested a magnet's slopes against measurement, but in 14 insulators without moments, half of 62 measured slopes, all under 10 cm⁻¹ per GPa, were met within 0.4."}, "notes": ["A Grüneisen parameter is −d ln ν/d ln V, and a slope is that times the frequency over the bulk modulus, both at zero pressure and 0 K.", "In our tests, two codes' Grüneisen parameters differed by up to 0.15 for lines above 170 cm⁻¹, and mostly by up to 0.4 for those from 90 to 150, and none under 90 was compared. For a line near 90 cm⁻¹ that pressure softens fast, they were −5.9 and −4.4.", "Polar modes are taken at their transverse frequencies.", "The cell's angles change too, so the axes' changes needn't add up to the volume's.", "The remaining notes are on the crystal's structure and ground state.", "In our tests on oxides, the gap in r²SCAN with a U missed measured ones by 0.5 eV on average, and was about as often too wide as too narrow.", "r²SCAN+U can choose the wrong magnetic order, or give one to a crystal that really has none."], "values": {"highest_mode_slope_cm-1_per_GPa": 6.4, "highest_mode_gruneisen_parameter": 0.53, "least_gruneisen_parameter_of_modes_from_50_cm-1": 0.0, "modes": [{"frequency_cm-1": 69, "symmetry": "Bg", "allowed_in": "Raman", "gruneisen_parameter": 3.6, "slope_cm-1_per_GPa": 3.1, "kinetic_energy_and_motion": "O 47%, Co 24%, Ba 20%"}, {"frequency_cm-1": 76, "symmetry": "Ag", "allowed_in": "Raman", "gruneisen_parameter": 2.1, "slope_cm-1_per_GPa": 2.0, "kinetic_energy_and_motion": "Ba 93%"}, {"frequency_cm-1": 76, "symmetry": "Au", "allowed_in": "infrared", "gruneisen_parameter": 1.3, "slope_cm-1_per_GPa": 1.2, "kinetic_energy_and_motion": "Ba 94%"}, {"frequency_cm-1": 86, "symmetry": "Bu", "allowed_in": "infrared", "gruneisen_parameter": 1.6, "slope_cm-1_per_GPa": 1.7, "kinetic_energy_and_motion": "Ba 90%"}, {"frequency_cm-1": 88, "symmetry": "Bg", "allowed_in": "Raman", "gruneisen_parameter": 1.0, "slope_cm-1_per_GPa": 1.1, "kinetic_energy_and_motion": "Ba 85%"}, {"frequency_cm-1": 94, "symmetry": "Bg", "allowed_in": "Raman", "gruneisen_parameter": 2.7, "slope_cm-1_per_GPa": 3.1, "kinetic_energy_and_motion": "Ba 74%"}, {"frequency_cm-1": 99, "symmetry": "Ag", "allowed_in": "Raman", "gruneisen_parameter": 1.3, "slope_cm-1_per_GPa": 1.6, "kinetic_energy_and_motion": "Ba 90%"}, {"frequency_cm-1": 102, "symmetry": "Ag", "allowed_in": "Raman", "gruneisen_parameter": 1.2, "slope_cm-1_per_GPa": 1.5, "kinetic_energy_and_motion": "Ba 80%"}, {"frequency_cm-1": 103, "symmetry": "Bu", "allowed_in": "infrared", "gruneisen_parameter": 2.2, "slope_cm-1_per_GPa": 2.8, "kinetic_energy_and_motion": "Ba 37%, Co 29%, O 25%"}, {"frequency_cm-1": 111, "symmetry": "Bg", "allowed_in": "Raman", "gruneisen_parameter": 0.6, "slope_cm-1_per_GPa": 0.8, "kinetic_energy_and_motion": "Ba 87%"}, {"frequency_cm-1": 117, "symmetry": "Bu", "allowed_in": "infrared", "gruneisen_parameter": 3.0, "slope_cm-1_per_GPa": 4.3, "kinetic_energy_and_motion": "Ba 42%, O 23%, Co 22%"}, {"frequency_cm-1": 123, "symmetry": "Au", "allowed_in": "infrared", "gruneisen_parameter": 2.3, "slope_cm-1_per_GPa": 3.5, "kinetic_energy_and_motion": "Ba 95%"}, {"frequency_cm-1": 130, "symmetry": "Bg", "allowed_in": "Raman", "gruneisen_parameter": 0.0, "slope_cm-1_per_GPa": 0.0, "kinetic_energy_and_motion": "Co 49%, O 24%, Si 19%"}, {"frequency_cm-1": 131, "symmetry": "Ag", "allowed_in": "Raman", "gruneisen_parameter": 1.4, "slope_cm-1_per_GPa": 2.2, "kinetic_energy_and_motion": "O 40%, Co 35%, Ba 15%"}, {"frequency_cm-1": 145, "symmetry": "Bu", "allowed_in": "infrared", "gruneisen_parameter": 2.5, "slope_cm-1_per_GPa": 4.5, "kinetic_energy_and_motion": "O 89%; bends Si₂O₇ groups"}, {"frequency_cm-1": 151, "symmetry": "Ag", "allowed_in": "Raman", "gruneisen_parameter": 1.9, "slope_cm-1_per_GPa": 3.6, "kinetic_energy_and_motion": "O 62%, Co 23%"}, {"frequency_cm-1": 153, "symmetry": "Au", "allowed_in": "infrared", "gruneisen_parameter": 1.6, "slope_cm-1_per_GPa": 3.0, "kinetic_energy_and_motion": "Co 44%, Ba 38%, O 16%"}, {"frequency_cm-1": 159, "symmetry": "Bu", "allowed_in": "infrared", "gruneisen_parameter": 1.3, "slope_cm-1_per_GPa": 2.6, "kinetic_energy_and_motion": "O 72%"}, {"frequency_cm-1": 167, "symmetry": "Bg", "allowed_in": "Raman", "gruneisen_parameter": 2.2, "slope_cm-1_per_GPa": 4.5, "kinetic_energy_and_motion": "O 58%, Ba 21%, Si 17%"}, {"frequency_cm-1": 168, "symmetry": "Au", "allowed_in": "infrared", "gruneisen_parameter": 1.9, "slope_cm-1_per_GPa": 4.0, "kinetic_energy_and_motion": "O 74%, Si 20%; turns Si₂O₇ groups"}, {"frequency_cm-1": 175, "symmetry": "Ag", "allowed_in": "Raman", "gruneisen_parameter": 1.23, "slope_cm-1_per_GPa": 2.6, "kinetic_energy_and_motion": "O 62%, Si 24%; shifts Si₂O₇ groups"}, {"frequency_cm-1": 180, "symmetry": "Bu", "allowed_in": "infrared", "gruneisen_parameter": 1.39, "slope_cm-1_per_GPa": 3.1, "kinetic_energy_and_motion": "O 63%; turns Si₂O₇ groups"}, {"frequency_cm-1": 182, "symmetry": "Bg", "allowed_in": "Raman", "gruneisen_parameter": 1.67, "slope_cm-1_per_GPa": 3.8, "kinetic_energy_and_motion": "O 72%, Co 16%"}, {"frequency_cm-1": 192, "symmetry": "Ag", "allowed_in": "Raman", "gruneisen_parameter": 1.62, "slope_cm-1_per_GPa": 3.8, "kinetic_energy_and_motion": "O 84%; bends Si₂O₇ groups"}, {"frequency_cm-1": 193, "symmetry": "Au", "allowed_in": "infrared", "gruneisen_parameter": 0.67, "slope_cm-1_per_GPa": 1.6, "kinetic_energy_and_motion": "O 58%, Si 18%, Co 17%"}, {"frequency_cm-1": 205, "symmetry": "Bg", "allowed_in": "Raman", "gruneisen_parameter": 0.88, "slope_cm-1_per_GPa": 2.2, "kinetic_energy_and_motion": "O 73%, Si 16%"}, {"frequency_cm-1": 207, "symmetry": "Au", "allowed_in": "infrared", "gruneisen_parameter": 0.8, "slope_cm-1_per_GPa": 2.0, "kinetic_energy_and_motion": "O 68%; bends Si₂O₇ groups"}, {"frequency_cm-1": 215, "symmetry": "Ag", "allowed_in": "Raman", "gruneisen_parameter": 0.86, "slope_cm-1_per_GPa": 2.3, "kinetic_energy_and_motion": "O 81%; bends Si₂O₇ groups"}, {"frequency_cm-1": 228, "symmetry": "Au", "allowed_in": "infrared", "gruneisen_parameter": 1.17, "slope_cm-1_per_GPa": 3.3, "kinetic_energy_and_motion": "O 97%; bends Si₂O₇ groups"}, {"frequency_cm-1": 280, "symmetry": "Bg", "allowed_in": "Raman", "gruneisen_parameter": 0.99, "slope_cm-1_per_GPa": 3.4, "kinetic_energy_and_motion": "O 74%, Co 24%"}, {"frequency_cm-1": 283, "symmetry": "Bu", "allowed_in": "infrared", "gruneisen_parameter": 0.93, "slope_cm-1_per_GPa": 3.2, "kinetic_energy_and_motion": "O 65%, Co 27%"}, {"frequency_cm-1": 284, "symmetry": "Bg", "allowed_in": "Raman", "gruneisen_parameter": 0.8, "slope_cm-1_per_GPa": 2.8, "kinetic_energy_and_motion": "O 74%, Si 17%; bends Si₂O₇ groups"}, {"frequency_cm-1": 297, "symmetry": "Bg", "allowed_in": "Raman", "gruneisen_parameter": 1.09, "slope_cm-1_per_GPa": 4.0, "kinetic_energy_and_motion": "O 58%, Co 27%"}, {"frequency_cm-1": 302, "symmetry": "Bu", "allowed_in": "infrared", "gruneisen_parameter": 1.03, "slope_cm-1_per_GPa": 3.8, "kinetic_energy_and_motion": "O 49%, Co 28%, Si 23%"}, {"frequency_cm-1": 335, "symmetry": "Bu", "allowed_in": "infrared", "gruneisen_parameter": 0.75, "slope_cm-1_per_GPa": 3.1, "kinetic_energy_and_motion": "O 76%, Co 19%; bends Si₂O₇ groups"}, {"frequency_cm-1": 342, "symmetry": "Ag", "allowed_in": "Raman", "gruneisen_parameter": 0.65, "slope_cm-1_per_GPa": 2.7, "kinetic_energy_and_motion": "O 94%; bends Si₂O₇ groups"}, {"frequency_cm-1": 362, "symmetry": "Au", "allowed_in": "infrared", "gruneisen_parameter": 0.97, "slope_cm-1_per_GPa": 4.3, "kinetic_energy_and_motion": "O 93%; bends Si₂O₇ groups"}, {"frequency_cm-1": 420, "symmetry": "Ag", "allowed_in": "Raman", "gruneisen_parameter": 0.48, "slope_cm-1_per_GPa": 2.5, "kinetic_energy_and_motion": "O 83%; bends Si₂O₇ groups"}, {"frequency_cm-1": 432, "symmetry": "Bu", "allowed_in": "infrared", "gruneisen_parameter": 0.6, "slope_cm-1_per_GPa": 3.2, "kinetic_energy_and_motion": "O 91%; bends Si₂O₇ groups"}, {"frequency_cm-1": 438, "symmetry": "Bu", "allowed_in": "infrared", "gruneisen_parameter": 0.21, "slope_cm-1_per_GPa": 1.1, "kinetic_energy_and_motion": "O 60%, Si 40%; bends Si₂O₇ groups"}, {"frequency_cm-1": 441, "symmetry": "Bg", "allowed_in": "Raman", "gruneisen_parameter": 0.99, "slope_cm-1_per_GPa": 5.3, "kinetic_energy_and_motion": "O 93%; bends Si₂O₇ groups"}, {"frequency_cm-1": 446, "symmetry": "Au", "allowed_in": "infrared", "gruneisen_parameter": 0.25, "slope_cm-1_per_GPa": 1.4, "kinetic_energy_and_motion": "O 81%, Si 19%; bends Si₂O₇ groups"}, {"frequency_cm-1": 453, "symmetry": "Au", "allowed_in": "infrared", "gruneisen_parameter": 0.51, "slope_cm-1_per_GPa": 2.8, "kinetic_energy_and_motion": "O 94%; bends Si₂O₇ groups"}, {"frequency_cm-1": 468, "symmetry": "Ag", "allowed_in": "Raman", "gruneisen_parameter": 0.57, "slope_cm-1_per_GPa": 3.3, "kinetic_energy_and_motion": "O 94%; bends Si₂O₇ groups"}, {"frequency_cm-1": 471, "symmetry": "Ag", "allowed_in": "Raman", "gruneisen_parameter": 0.97, "slope_cm-1_per_GPa": 5.6, "kinetic_energy_and_motion": "O 72%, Si 19%; bends Si₂O₇ groups"}, {"frequency_cm-1": 477, "symmetry": "Bg", "allowed_in": "Raman", "gruneisen_parameter": 0.12, "slope_cm-1_per_GPa": 0.7, "kinetic_energy_and_motion": "O 62%, Si 34%; bends Si₂O₇ groups"}, {"frequency_cm-1": 479, "symmetry": "Au", "allowed_in": "infrared", "gruneisen_parameter": 1.03, "slope_cm-1_per_GPa": 6.0, "kinetic_energy_and_motion": "O 86%; bends Si₂O₇ groups"}, {"frequency_cm-1": 510, "symmetry": "Bu", "allowed_in": "infrared", "gruneisen_parameter": 0.53, "slope_cm-1_per_GPa": 3.3, "kinetic_energy_and_motion": "O 73%, Si 19%; bends Si₂O₇ groups"}, {"frequency_cm-1": 525, "symmetry": "Bg", "allowed_in": "Raman", "gruneisen_parameter": 0.5, "slope_cm-1_per_GPa": 3.2, "kinetic_energy_and_motion": "O 78%, Si 18%; bends Si₂O₇ groups"}, {"frequency_cm-1": 539, "symmetry": "Bu", "allowed_in": "infrared", "gruneisen_parameter": 0.68, "slope_cm-1_per_GPa": 4.5, "kinetic_energy_and_motion": "O 81%; bends Si₂O₇ groups"}, {"frequency_cm-1": 544, "symmetry": "Au", "allowed_in": "infrared", "gruneisen_parameter": 0.44, "slope_cm-1_per_GPa": 3.0, "kinetic_energy_and_motion": "O 65%, Si 31%; bends Si₂O₇ groups"}, {"frequency_cm-1": 548, "symmetry": "Bg", "allowed_in": "Raman", "gruneisen_parameter": 0.68, "slope_cm-1_per_GPa": 4.6, "kinetic_energy_and_motion": "O 78%; bends Si₂O₇ groups"}, {"frequency_cm-1": 558, "symmetry": "Ag", "allowed_in": "Raman", "gruneisen_parameter": 0.46, "slope_cm-1_per_GPa": 3.2, "kinetic_energy_and_motion": "O 68%, Si 32%; bends Si₂O₇ groups"}, {"frequency_cm-1": 629, "symmetry": "Au", "allowed_in": "infrared", "gruneisen_parameter": 0.33, "slope_cm-1_per_GPa": 2.5, "kinetic_energy_and_motion": "O 51%, Si 49%; stretches Si–O symmetrically"}, {"frequency_cm-1": 646, "symmetry": "Ag", "allowed_in": "Raman", "gruneisen_parameter": 0.34, "slope_cm-1_per_GPa": 2.7, "kinetic_energy_and_motion": "O 53%, Si 47%; stretches Si–O symmetrically"}, {"frequency_cm-1": 817, "symmetry": "Bg", "allowed_in": "Raman", "gruneisen_parameter": 0.47, "slope_cm-1_per_GPa": 4.7, "kinetic_energy_and_motion": "O 85%; stretches Si–O"}, {"frequency_cm-1": 817, "symmetry": "Bu", "allowed_in": "infrared", "gruneisen_parameter": 0.47, "slope_cm-1_per_GPa": 4.7, "kinetic_energy_and_motion": "O 85%; stretches Si–O"}, {"frequency_cm-1": 892, "symmetry": "Au", "allowed_in": "infrared", "gruneisen_parameter": 0.38, "slope_cm-1_per_GPa": 4.2, "kinetic_energy_and_motion": "O 78%, Si 22%; stretches Si–O symmetrically"}, {"frequency_cm-1": 892, "symmetry": "Ag", "allowed_in": "Raman", "gruneisen_parameter": 0.36, "slope_cm-1_per_GPa": 3.9, "kinetic_energy_and_motion": "O 78%, Si 22%; stretches Si–O symmetrically"}, {"frequency_cm-1": 895, "symmetry": "Bu", "allowed_in": "infrared", "gruneisen_parameter": 0.51, "slope_cm-1_per_GPa": 5.6, "kinetic_energy_and_motion": "O 55%, Si 45%; stretches Si–O antisymmetrically"}, {"frequency_cm-1": 902, "symmetry": "Ag", "allowed_in": "Raman", "gruneisen_parameter": 0.52, "slope_cm-1_per_GPa": 5.7, "kinetic_energy_and_motion": "O 57%, Si 43%; stretches Si–O antisymmetrically"}, {"frequency_cm-1": 906, "symmetry": "Bg", "allowed_in": "Raman", "gruneisen_parameter": 0.5, "slope_cm-1_per_GPa": 5.5, "kinetic_energy_and_motion": "O 54%, Si 46%; stretches Si–O antisymmetrically"}, {"frequency_cm-1": 958, "symmetry": "Au", "allowed_in": "infrared", "gruneisen_parameter": 0.42, "slope_cm-1_per_GPa": 5.0, "kinetic_energy_and_motion": "O 57%, Si 43%; stretches Si–O antisymmetrically"}, {"frequency_cm-1": 960, "symmetry": "Bu", "allowed_in": "infrared", "gruneisen_parameter": 0.52, "slope_cm-1_per_GPa": 6.2, "kinetic_energy_and_motion": "O 82%, Si 18%; stretches Si–O antisymmetrically"}, {"frequency_cm-1": 961, "symmetry": "Bg", "allowed_in": "Raman", "gruneisen_parameter": 0.5, "slope_cm-1_per_GPa": 5.9, "kinetic_energy_and_motion": "O 74%, Si 26%; stretches Si–O antisymmetrically"}, {"frequency_cm-1": 976, "symmetry": "Au", "allowed_in": "infrared", "gruneisen_parameter": 0.46, "slope_cm-1_per_GPa": 5.5, "kinetic_energy_and_motion": "O 53%, Si 47%; stretches Si–O antisymmetrically"}, {"frequency_cm-1": 977, "symmetry": "Bu", "allowed_in": "infrared", "gruneisen_parameter": 0.51, "slope_cm-1_per_GPa": 6.2, "kinetic_energy_and_motion": "O 61%, Si 39%; stretches Si–O antisymmetrically"}, {"frequency_cm-1": 980, "symmetry": "Ag", "allowed_in": "Raman", "gruneisen_parameter": 0.43, "slope_cm-1_per_GPa": 5.2, "kinetic_energy_and_motion": "O 54%, Si 46%; stretches Si–O antisymmetrically"}, {"frequency_cm-1": 981, "symmetry": "Bg", "allowed_in": "Raman", "gruneisen_parameter": 0.53, "slope_cm-1_per_GPa": 6.4, "kinetic_energy_and_motion": "O 67%, Si 33%; stretches Si–O antisymmetrically"}], "bulk_modulus_GPa": 81, "percent_change_of_axes_for_1_percent_of_volume": {"a": 0.28, "b": 0.36, "c": 0.26}}, "structure": {"cell": {"a": 8.469, "b": 10.742, "c": 8.485, "beta": 111.44}, "sites": [["Ba", "8f", 0.2265, 0.0419, 0.4737], ["Co", "4e", 0, 0.7423, 0.25], ["Si", "8f", 0.1135, 0.2823, 0.1378], ["O", "4e", 0, 0.3332, 0.25], ["O", "8f", 0.0272, 0.353, 0.9565], ["O", "8f", 0.1099, 0.1329, 0.1321], ["O", "8f", 0.2001, 0.1563, 0.7637]], "relaxed_in": "r²SCAN+U (U = 2.3 eV on Co)", "starting_structure": "a measured one from the Crystallography Open Database"}, "ground_state": {"method": "r²SCAN+U", "program": "dft", "energy_above_hull_meV_per_atom": 0, "magnetic_order": "antiferromagnetic"}, "notes_on_the_results": {"notes": ["A separate calculation of its harmonic spectrum, by frozen waves, found no imaginary mode at its own wavevectors."]}, "run_times": {"this_property": ["r²SCAN+U relaxation in a fixed cell, 7 runs (24 atoms, 120 k-points, spin-polarised): from 64 s (2 steps) to 2.4 min (5 steps) on 16 vCPUs (AMD EPYC), summing to 12 min.", "r²SCAN+U finite-difference Γ-point phonons with their ground state, 3 runs (24 atoms, 30 k-points, spin-polarised): 28 to 34 min each on 16 vCPUs (Intel Xeon), summing to 97 min.", "Together these used 29 vCPU-hours."]}}